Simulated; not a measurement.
{"formula": "Mn3Ir4Al", "space_group": "Pmmm", "property": "magnetic moments under pressure", "method": {"name": "r²SCAN, from cells of slightly less and more volume with the shape and atoms relaxed, at 0 K", "program": "dft", "known_error": "In our tests of r²SCAN on three strongly magnetic metals, the net moment's fall with pressure was within 12% of the measured one in two of them, but three times too small in YFe₂, and in 29 crystals whose d ln m/d ln V was 1 or more, another meta-GGA found no magnetic order in half, and typically differed by a factor of two in the rest."}, "notes": ["r²SCAN can give V, Cr or Mn moments that are too large, or that the real metal lacks, and may then make it far too soft. In one test, on ten metals in which a third or more of the atoms were of those elements and had at least 1 μB, three bulk moduli were 24 to 43% below the measured ones, and the rest within 18%.", "The values leave out spin–orbit coupling.", "The remaining notes are on the crystal's structure and ground state.", "r²SCAN can give a metal moments that are too large, or that the real one lacks, and can choose the wrong order.", "r²SCAN's large moments on Mn made several metals' volumes over 5% too large in our tests."], "caution": "The crystal's structure or ground state is in some doubt; see the notes after the results.", "structure": {"cell": {"a": 3.042, "b": 4.258, "c": 8.534}, "sites": [["Mn", "1a", 0, 0, 0], ["Mn", "2r", 0, 0.5, 0.2488], ["Ir", "1f", 0.5, 0.5, 0], ["Ir", "1h", 0.5, 0.5, 0.5], ["Ir", "2s", 0.5, 0, 0.2566], ["Al", "1c", 0, 0, 0.5]], "relaxed_in": "r²SCAN", "starting_structure": "a calculated one from the Alexandria database"}, "values": {"log_moment_slope_with_log_volume": 0.37, "hydrostatic_bulk_modulus_GPa": 234}, "ground_state": {"method": "r²SCAN", "program": "dft", "energy_above_hull_meV_per_atom": 41, "magnetic_order": "antiferromagnetic"}, "notes_on_the_results": {"notes": ["With 2% less and more volume (steps of 0.02 in ln V), and the shape and atoms relaxed, in the same magnetic order, the pressure changes by +4.92 and −4.45 GPa, which is a bulk modulus of 234 GPa. Each 1% of volume changes a by 0.32%, b by 0.33% and c by 0.34%.", "The integral of the spin density's size, which is 1.65 μB per atom, changes by −0.72% when squeezed and by +0.74% when stretched, so d ln m/d ln V is 0.37.", "The remaining notes are on the crystal's structure and ground state.", "The crystal's relaxation moved far from the starting structure."]}, "run_times": {"this_property": ["r²SCAN relaxation in a fixed cell, 6 runs (16 atoms, 384 k-points, spin-polarised): from 43 s to 1.7 min (both of those: 2 steps) on 16 vCPUs (Intel Xeon), summing to 6.9 min."]}}